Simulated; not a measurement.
{"material": "amorphous Si₆₀Zn₄₀ oxide", "nominal_atomic_percent": {"O": 61.54, "Si": 23.08, "Zn": 15.38}, "how_its_cells_were_made": "The learned potential PET-MAD-S 1.6 cooled 6 melts of about 100 atoms (starting temperature 3700 to 4300 K) at 81 to 94 K/ps, with its pressure corrected to DFT's, to 45% of their starting temperature, and then to 300 K in a few ps. VASP, in r²SCAN+rVV10 without spin, then relaxed each glass's atoms and volume at 0 K. Springs kept the hot anions from pairing. So fast a quench leaves more disorder than a real glass has, and the composition may really crystallise or unmix.", "cell": "Number 5 of 6. One cell's values scatter about the glass's.", "atoms_in_the_cell": {"O": 62, "Si": 23, "Zn": 16}, "structure": {"method": "A learned potential's quench, last relaxed in r²SCAN+rVV10 by our DFT code.", "cubic_cell_side_angstrom": 10.991, "positions_angstrom": {"O": [[0.93, 4.39, 1.62], [9.1, 7.6, 7.46], [6.42, 3.69, 5.59], [7.24, 2.26, 3.42], [4.05, 9.52, 5.87], [6.48, 3.84, 1.38], [1.14, 9.32, 1.79], [7.59, 8.88, 4.21], [6.65, 9.63, 6.91], [3.41, 10.63, 2.25], [2.98, 1.58, 7.18], [5.63, 8.61, 10.27], [7.68, 1.45, 9.16], [5.24, 2.7, 8.22], [10.36, 8.72, 9.64], [0.08, 5.04, 6.19], [5.22, 6.11, 5.85], [1.09, 9.56, 5.17], [1.17, 1.57, 0.17], [10.23, 9.85, 7.17], [5.76, 10.55, 3.48], [8.25, 4.53, 8.87], [7.45, 1.49, 0.84], [2.46, 10.24, 10.77], [5.26, 7.9, 3.33], [3.44, 1.46, 9.75], [7.03, 1.13, 5.87], [7.65, 10.18, 10.39], [2.6, 7.06, 5.58], [8.9, 2.84, 5.39], [0.87, 7.86, 7.64], [2.46, 3.97, 5.8], [4.39, 8.43, 8.06], [3.84, 6.77, 10.05], [0.75, 2.67, 3.77], [6.9, 9.06, 1.63], [5.13, 1.61, 1.97], [7.78, 6.11, 2.06], [5.51, 6.29, 1.02], [1.16, 6.7, 0.14], [5.88, 5.15, 3.53], [10.28, 7.59, 4.68], [2.23, 5.26, 7.91], [3.54, 8.25, 1.18], [10.2, 2.48, 1.71], [7.84, 5.86, 5.34], [3.87, 1.32, 4.26], [0.61, 0.88, 6.2], [10.64, 5.49, 8.89], [7.91, 7.52, 10.69], [0.79, 2.96, 7.69], [9.7, 10.92, 4.81], [3.14, 5.65, 1.43], [4.92, 0.07, 8.01], [1.13, 6.69, 2.86], [9.27, 5.3, 0.15], [9.77, 7.57, 1.55], [1.22, 0.5, 8.77], [6.09, 6.45, 8.65], [9.94, 4.58, 3.38], [10.21, 3.12, 10.12], [9.7, 0.69, 10.83]], "Si": [[6.58, 2.31, 1.92], [6.34, 9.03, 3.16], [6.34, 5.25, 5.09], [5.06, 7.5, 9.22], [4.19, 1.53, 8.3], [7.35, 2.48, 5.04], [9.66, 4.59, 9.73], [8.11, 0.73, 10.56], [1.54, 5.9, 1.51], [8.7, 6.63, 0.82], [10.59, 1.99, 0.22], [2.08, 0.69, 10.16], [10.97, 3.58, 2.63], [1.4, 1.48, 7.5], [4.01, 6.78, 0.69], [2.66, 9.6, 1.27], [1.31, 4.31, 6.94], [7.02, 8.86, 0.04], [10.38, 8.48, 8.09], [10.88, 10.42, 5.82], [4.51, 0.54, 3.04], [5.04, 9.64, 7.14], [6.36, 5.34, 2.01]], "Zn": [[2.58, 2.55, 4.58], [2.36, 8.76, 6.56], [1.32, 6.36, 9.23], [0.78, 8.54, 3.53], [4.22, 7.67, 4.8], [7.0, 0.43, 7.73], [7.7, 10.51, 5.14], [10.12, 6.46, 3.13], [8.51, 7.71, 5.52], [3.56, 5.53, 6.5], [6.88, 3.3, 8.79], [0.1, 8.41, 0.34], [7.93, 6.48, 8.44], [9.42, 4.7, 5.32], [10.32, 1.78, 4.67], [0.67, 6.84, 5.8]]}}, "density": {"method": "The volume that VASP's r²SCAN+rVV10 gave after the learned potential's quench.", "known_error": "It was 4% from the measured density (root mean square) in 45 oxide glasses and dense films.", "g_per_cm3": 3.36}, "thermal_conductivity": {"method": "Calculated by the harmonic theory of Allen and Feldman, in r²SCAN+rVV10 without spin, by our plane-wave PAW DFT code. That relaxed the cell's atoms again at its volume, to 0.003 eV/Å, and found its force constants by perturbation theory, at 500 eV and Γ. They were interpolated to 4×4×4 wavevectors, with the long-ranged forces of the Born charges. A mode's diffusivity sums its couplings to the others by the heat flux, and we gave that sum's delta function a Gaussian's standard deviation of 1.3 meV, which is four spacings of the lower half of the modes. The modes have Bose–Einstein statistics, and the structure is frozen at every temperature. Anharmonicity, the long free paths of sound waves, any electrons' heat and a film's interfaces are left out.", "known_error": "It usually reads low, and it failed its check on films. For about 55 bulk oxide glasses at room temperature, it gave a median 0.8 of the measured value, and 0.65 to 1.1 for eight in ten. About a quarter of those were measured as diffusivities, which we multiplied by our own heat capacities. For 19 oxide and nitride films the median was 0.8 too, but that range was 0.5 to 1.6, and it predicted the changes between one laboratory's films no better than assuming none. In–Zn and In–Ga–Zn oxides read 0.45 to 0.75, and no oxide of Hf or Zr could be checked. Other temperatures are nearly unchecked, and the cold values can be much lower still, as Si₃N₄'s was at 100 K.", "at_300_k_w_per_m_k": 0.709, "along_x_y_and_z_at_300_k_w_per_m_k": [0.701, 0.817, 0.609], "by_temperature_w_per_m_k": {"100 K": 0.398, "150 K": 0.522, "200 K": 0.604, "250 K": 0.664, "300 K": 0.709, "400 K": 0.771, "500 K": 0.81, "600 K": 0.836}}, "dielectric_response": {"method": "Perturbation theory in r²SCAN+rVV10 by our DFT code, on a shifted 2×2×2 mesh, with the ions' part from the harmonic modes at Γ. One soft mode can dominate that part in a cell.", "known_error": "These weren't themselves checked against measurements. In 356 oxide cells both constants were a median 2% above those of a method in VASP, whose static constant erred by about 25% against measured oxides. That one was 1.6 to 1.8 times too high for five of nine films with much La or Zr, and only 0.4 to 0.6 of the four highest measured constants, those of Nb₂O₅, SrTa₂O₆, LaLuO₃ and a bismuth borate.", "electronic_dielectric_constant": 2.66, "static_dielectric_constant": 6.4, "mean_born_charges_e": {"O": -1.72, "Si": 3.25, "Zn": 2.0}}, "run_times": ["r²SCAN+rVV10 relaxation, perturbation theory with a field and Allen–Feldman sums in our DFT code (101 atoms): 392 s on 16 vCPUs (AMD EPYC)."]}